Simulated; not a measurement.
{"formula": "TaCo2Cu", "space_group": "I4/mmm", "property": "magnetocrystalline anisotropy and orbital moments", "method": {"name": "r²SCAN with spin–orbit coupling, in the projected form, by second variation, summed by tetrahedra", "program": "dft", "known_error": "On 20 ferromagnetic metals in our tests, given their measured structures and orders, it had the measured easy direction for 16 and the anisotropy constant within a factor of two for 10, but another order can reverse its sign. r²SCAN has no unique form for spins that can tilt. On 60 random magnets with small cells, in the DFT code but with smearing, older PAW data and coarser k-meshes, the spin–orbit part in its multicollinear form, which we trust less, differed from the projected form's by a median of 21%, and had the other sign for 6. In the projected form, second variation came within 10% of self-consistent runs for 56 of the 58 of those that had both."}, "notes": ["In the calculated order, spins are opposed in all of the Co–Co pairs at 2.84 Å and in none at 2.97 Å. The real crystal's pattern can be another.", "With so heavy an element, second variation can be a third off a self-consistent result.", "The remaining notes are on the crystal's structure and ground state.", "r²SCAN puts the magnetic metals Cr, Fe and Co too low in energy beside many of their compounds, so one that has been made can seem unstable, most of all where that element is among its competing phases.", "r²SCAN can give a metal moments that are too large, or that the real one lacks, and can choose the wrong order."], "values": {"anisotropy_constant_MJ_per_m3": -1.09, "anisotropy_energy_meV_per_magnetic_atom": -0.17, "easy_plane_at_right_angles_to": "c", "direction_is_clear_of_the_k_point_error": true, "orbital_moments_μB": {"spins along c": {"Co": 0.079}, "spins along a": {"Co": 0.062}}}, "structure": {"cell": {"a": 4.204, "c": 5.682}, "sites": [["Ta", "2a", 0, 0, 0], ["Co", "4d", 0, 0.5, 0.25], ["Cu", "2b", 0, 0, 0.5]], "relaxed_in": "r²SCAN", "starting_structure": "a calculated one from the Alexandria database"}, "ground_state": {"method": "r²SCAN", "program": "dft", "energy_above_hull_meV_per_atom": 35, "magnetic_order": "antiferromagnetic"}, "notes_on_the_results": {"notes": ["Spin–orbit coupling is added to the collinear state by second variation. In r²SCAN the spin moments within atomic spheres are Co ±1.40 μB.", "The spins lie in the plane at right angles to c. Along c they cost 0.171 meV per magnetic atom more, so K = −1.09 MJ/m³, to within about 0.09 from the k-points and how they are summed.", "In meV per magnetic atom, the energy along a less that along c is made of −0.140 from spin–orbit coupling in second variation with smearing, −0.009 from removing the smearing and −0.022 from the dipolar fields between the atoms (without a sample's shape). Half the change in each element's spin–orbit energy is Ta +0.002, Co +0.176, Cu −0.282. That splits what two elements cause together equally between them, and would add up to the first part if second order were exact.", "Orbital moments are means over a site's atoms, projected on orthogonalised (Löwdin) atomic orbitals, in second variation, and positive where parallel to the atom's spin.", "The dipolar part is summed over the spin density of the run without spin–orbit coupling. It leaves out each atom's field on itself, taking an atom to be all the points that lie nearest to it. With touching spheres as the atoms, it would be −0.021 meV per magnetic atom, in place of −0.022.", "In its projected form, r²SCAN sees the spin density only along the direction that is being tested, so a tilt of the spins away from that direction has no exchange field.", "The finest k-mesh has 15,309 points. The directions' energies are summed on it by tetrahedra, which have no smearing but converge more slowly with the k-mesh. The density, the spin and orbital moments and the elements' shares have a Gaussian smearing of 0.1 eV. The PAW data and the cutoff, of 561 eV, are the defaults of the DFT code.", "The anisotropy is for 0 K, and includes the dipolar energy. We haven't tested the orbital moments against measurements. The anisotropy belongs to the distorted crystal, and can be quite different in space group Fm-3m, with which the relaxation began.", "The remaining notes are on the crystal's structure and ground state.", "The crystal's relaxation began in space group Fm-3m with 4 atoms in the primitive cell, and didn't keep that symmetry."]}, "run_times": {"this_property": ["r²SCAN single point (8 atoms, 567 k-points, spin-polarised): 49 s on 4 vCPUs (Intel Xeon).", "NumPy and SciPy, dipolar sum over the spin density: 8 s on 4 vCPUs (Intel Xeon).", "r²SCAN single point with force-theorem magnetic anisotropy, continued from the converged state, 2 runs (8 atoms, 567 k-points, spin-polarised): 9.9 min (4,536-point k-mesh for the non-self-consistent bands) and 22 min (15,309-point k-mesh for the non-self-consistent bands) on 4 vCPUs (Intel Xeon).", "Together these used 2.2 vCPU-hours."]}}